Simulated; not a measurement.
{"title": "Selective deposition: HfCl₄ [hafnium tetrachloride] on a layer of the inhibitor SiMe₂(C₂H₄CF₃)(NMe₂) [(dimethylamino)dimethyl(3,3,3-trifluoropropyl)silane] on amorphous HfO₂ with 6.7 OH per nm²", "layer": {"each_molecule_binds_by": "SiMe₂(C₂H₄CF₃)(NMe₂) + H* → SiC₅H₁₀F₃* + C₂H₇N", "molecules_in_the_full_cell": 2, "molecules_per_nm2": 1.7, "note": "The layer is taken as given here, whether or not it would form and last at a process's temperature."}, "notation": "A star marks what is bound to the surface, and an inhibitor's group is written as its formula in square brackets.", "series": [{"series": "Selective deposition: HfCl₄ [hafnium tetrachloride] on a layer of SiMe₂(C₂H₄CF₃)(NMe₂) [(dimethylamino)dimethyl(3,3,3-trifluoropropyl)silane] on each surface", "what_changes": "the surface"}, {"series": "Selective deposition: each precursor on a layer of SiMe₂(C₂H₄CF₃)(NMe₂) [(dimethylamino)dimethyl(3,3,3-trifluoropropyl)silane] on amorphous HfO₂ with 6.7 OH per nm²", "what_changes": "the precursor"}, {"series": "Selective deposition: HfCl₄ [hafnium tetrachloride] on a layer of each inhibitor on amorphous HfO₂ with 6.7 OH per nm²", "what_changes": "the inhibitor"}], "method": {"slab": "The slab was cut from a glass that the learned potential PET-MAD-S 1.6 quenched from the melt, and that r²SCAN+rVV10 relaxed to zero stress. Its lower part is held, and carries three split water molecules. That potential placed the water, and annealed the slab, and r²SCAN+rVV10 then chose among several forms. Learned potentials proposed the layer's packing. For this record DFT relaxed all but the 49 held atoms of the slab's 141 (Hf₂₈Si₂C₁₀H₃₂O₆₃F₆), in a periodic cell of 11.05 by 10.82 Å at 92° (1.19 nm²) that is 30 Å high. Those atoms and that height are the full layer's.", "dft": "Plane-wave PAW DFT, with a cutoff of 570 eV (around which the plane waves fade out), the Γ point alone, Gaussian smearing of 0.01 eV and a dipole correction. Each gas is one molecule in a box, at the same cutoff. Structures were converged on r²SCAN+rVV10's own forces, to 0.05 eV/Å, or at worst 0.1, unless a doubt says otherwise, by our optimiser, in which a learned potential only chooses the next point. Each energy is then a single point with a search for lower electronic states, magnetic ones included. The values in HSE06-D3(BJ), optB88-vdW, rev-vdW-DF2 and ωB97M-V are such single points on r²SCAN+rVV10's structures, and not those methods' own minima or saddles.", "search": "The structures were proposed by the potential PET-MAD (PET-MAD-S 1.6, learned from r²SCAN without spin), with D3(BJ) added. For binding, the whole precursor was dropped on the layer from up to 32 starts, and the lowest were briefly annealed with the layer. A reaction's own start counts as bound too, unless the potential's way in to it has a hump that would hinder it. A lower start behind such a hump is noted, or listed as a reaction if it binds by over 1.8 eV. Each search's energies count from the lowest, in DFT, of a few forms of the layer alone, among them any lower one that it had itself made. These reactions were searched, unless a note says otherwise: the sort that is fastest on the clean face and up to two others, at the roomiest places that the layer leaves, and the likeliest of a few sorts of attack on the inhibitor. For each, the precursor was lowered into the layer from up to 32 starts, held with its bonds half made, and annealed. The lowest structures were climbed to saddles, or scanned along those bonds. Where the top was low, the precursor was also drawn back out by stages, to look for a higher point on its way in. DFT then converged the best path's top and its products, but didn't follow the path between them. A saddle has a negative curvature in DFT along the reacting bonds, and may have soft unstable motions besides. Where none was reached, the top is a structure that springs held, without the springs' energy, which can lie above or below the true saddle. Where the way in has a top too, the values are for the one whose free energy at 500 K is estimated to be higher, and each rate takes whichever is higher by its own method and temperature. A second learned potential also annealed some of the best structures, and its structure is used where DFT found that clearly lower. A lower pose or path, or another reaction altogether, may exist.", "states": "All of these are r²SCAN+rVV10's, unless a key names another method. An atom's number is its place in the cell, and a bonded neighbour is any atom within about 1.3 times the sum of the covalent radii, which at a saddle can be a mere contact. Energies count from the surface before the step, with any arriving gas far away. A slab's gap and edges are those of the whole thin slab at its k-points, surface states and underside included, so they aren't the material's own. The dipole is the whole cell's, and is positive where its positive end is on top. The room above a site is the mean distance to the inhibitors' nearest heavy atom from points 1.5, 3 and 4.5 Å above it, each counted up to 6 Å. Positions are those of the precursor and the atoms that hold it, with the vacuum along +z.", "rates": "Rates are by transition-state theory, from each named method's energies on r²SCAN+rVV10's structures, with a value for each temperature. The spread is the range of the methods' logarithms. rev-vdW-DF2 and optB88-vdW are close kin, so their agreement shows little. Gases are ideal, with their translation, rigid rotation, symmetry number and spin. Calculated vibrations are r²SCAN+rVV10's harmonic ones, of the whole molecule and of the surface's light atoms that it engages. A small imaginary one counts as real, and any under 50 cm⁻¹ is raised to that. Vibrations from the clean face are r²SCAN+rVV10's harmonic ones for the same sort of state without the inhibitor, so they leave out any entropy that crowding takes. Estimated vibrations come from a rule of ours, which turns a gas's rigid motions into soft vibrations and is fitted to calculated ones, so their prefactors are only typical ones. On 919 calculated states, most of them outside that fit, it misses the free energy's thermal part by 12% on average (about 13-fold in a rate at 280 °C), and by far more with bulky ligands, so it's shifted to match a like calculated state where there is one. Every site is taken to cover 0.2 nm², to match the calculated one, to ignore its neighbours and to trap each molecule that strikes it while it's empty. Desorption follows from that by detailed balance. “At once” marks a constant over kT/h, about 10¹³ s⁻¹, where this theory fails and no spread is given. A reaction's rate is how fast an unreacted site is converted for good, if that were its only reaction. A product can fall back until its by-product leaves, or until a further step uses it up, which is assumed to take a second. Only the time that a site spends unreacted is counted, so a rate can exceed that step's. The rate includes the wait for a molecule, so it can't exceed the collisions, and methods that all reach that limit may still differ on the barrier. Tunnelling, other conformers and a weakly bound molecule's free gliding are left out, so the spread isn't the whole error. These are single steps on an ideal face, and not rates of growth."}, "known_errors": ["This method's transition states missed our check against measurements: r²SCAN+rVV10 put 18 of 19, mostly of small molecules on silicon and metals, lower against the gas than experiments do, and was off by 0.38 eV on average (76% of their mean size, or 3.7 decades in a rate at 250 °C), and rev-vdW-DF2 by 0.30 eV (59%). A second check judged r²SCAN+rVV10's mean errors by pass marks that we fixed beforehand. Its measurements are mostly of small molecules, and its desorptions mostly of weakly bound ones, near 200 K. The 55 free-energy barriers to desorption from metals were 22% off, mostly too high, which passes, but is no better than guessing one value for all (rev-vdW-DF2 was 30% off, mostly too low, and misses). Without Au and Ag r²SCAN+rVV10's error is 32%, which would miss. The 31 on bare oxides and graphite were 18% off, which passes (rev-vdW-DF2 was 29% off, and misses). The 20 prefactors of desorption were 1.5 decades off, mostly too high, which only just passes, but is no better than guessing one value for all. The 16 free-energy barriers to a first reaction on metals were 26% off, mostly too low, which misses (rev-vdW-DF2 was 26% off, mostly too low, and misses). The 14 free-energy barriers to a layer's decomposition on metals were 51% off, mostly too high, which misses, and is no better than guessing one value for all (rev-vdW-DF2 was 50% off, and misses). The worst was four times too high, in a perfect layer that left its fragments no free site, and 3 more layers gave no value. The 10 chances that a precursor reacts at a collision were 4.2 decades off, too high in 8, which misses, and is no better than guessing one value for all (rev-vdW-DF2 was 4.0 decades off, too high in 8, and misses). About half of those references are our estimates from the dose that saturates a face, whereas the calculation is for its best site. The 12 chances that H₂ or CH₄ reacts at a collision with a metal were 1.6 decades off, too high in 12, which passes (rev-vdW-DF2 was 1.0 decades off, too high in 10, and passes). The 43 full layers' densities were 27% off, which misses. On metals the outcome was right for 42 of 43 molecules that react on heating, and 18 of 27 that leave whole, which misses. Another 5 of its slowest cases hadn't ended. No rate was checked for a precursor of Mo, Ru or Hf, on a native oxide, or for any precursor on a layer.", "The layer is one packing in a small periodic cell, on an ideal slab, and a missing molecule repeats in every cell. A real layer has a range of gaps, and boundaries and dirt, and can spread aside to make room. A co-reactant can also change it, as by hydrolysing a silane's remaining ligands. So these numbers don't say whether a real film grows. No barrier in a layer has been checked against a measurement.", "Forty cases on layers were searched again, from another seed and with twice the effort. In r²SCAN+rVV10, 76 bound states moved by 0.06 eV on average (5% of the binding), and three were lower by 0.2 to 0.9 eV. 126 reactions' tops moved by 0.15 eV (13% of their mean distance from the gas's level): 12 were lower by 0.2 to 1.3 eV, and 14 higher by 0.2 to 1.0. So the fastest rate at 250 °C moved over a hundredfold on 17 of 75 faces. Both searches share their potentials and their rules for sites, and can miss the same path.", "Outside the rates, energies are electronic ones, extrapolated to no smearing, with no zero-point, thermal or entropy terms and no spin–orbit coupling. They hold for this slab and coverage, and the slab's size wasn't varied for this case.", "These are calculated steps on ideal slabs, and no forecast of whether or where a film grows, even where the methods agree. A rule that we built on such steps called 22 of 50 published cases of selective deposition rightly (44%), where always saying “no selectivity” gets 25."], "doubts": ["This is one patch of 1.2 nm² of one glass, whose sites differ from each other and from other patches'."], "on_the_full_layer": {"the_layer_alone": {"room_above_the_roomiest_site_Å": 3.0, "gap_eV": {"r²SCAN+rVV10": 4.33, "HSE06-D3(BJ)": 5.44}, "band_edges_from_the_vacuum_eV": {"r²SCAN+rVV10": {"highest_filled": -5.73, "lowest_empty": -1.41}, "HSE06-D3(BJ)": {"highest_filled": -6.44, "lowest_empty": -0.99}}, "dipole_e_Å": 0.44}, "binding": {"value": {"quantity": "adsorption energy of the whole precursor, which is negative where it binds", "eV": {"r²SCAN+rVV10": -0.6, "HSE06-D3(BJ)": -0.8, "optB88-vdW": -0.79, "rev-vdW-DF2": -0.52, "ωB97M-V": -0.69}, "agreement": "The slab's 5 methods with dispersion agree on the sign, and span 0.28 eV, or 47% of r²SCAN+rVV10's value."}, "held_by": "no bond or hydrogen bond, going by distances", "shortest_distances_Å": {"its Cl to the face's H": 2.67}, "height_of_its_Hf_above_the_undisturbed_layer's_highest_heavy_atom_Å": 0.0, "bader_charge_of_the_bound_molecule_e": 0.02}, "reactions": [{"sort": "exchange of its Cl with the face's O–H", "equation": "O–H* + HfCl₄ → O–HfCl₃* + HCl"}, {"sort": "scission of its Hf–Cl bond", "equation": "HfCl₄ → HfCl₃* + Cl*"}, {"sort": "an attack across the Si–O bond that anchors the inhibitor", "equation": "O–[C₅H₁₀F₃Si]* + HfCl₄ → O–HfCl₃* + [C₅H₁₀F₃Si]Cl", "outcome": "DFT converged a saddle, which in the learned potential leads from the whole precursor to the products. On the way in between the inhibitors, the potential found no hump that lay above both its own top of the reaction and a level 1.1 eV under the gas.", "values": [{"quantity": "energy of the saddle, from the layer and the gas apart", "eV": {"r²SCAN+rVV10": 0.66, "HSE06-D3(BJ)": 0.56, "optB88-vdW": 0.48, "rev-vdW-DF2": 0.73, "ωB97M-V": 0.52}, "agreement": "The slab's 5 methods with dispersion agree on the sign, and span 0.25 eV, or 38% of r²SCAN+rVV10's value."}, {"quantity": "barrier, from the bound precursor to the saddle", "eV": {"r²SCAN+rVV10": 1.26, "HSE06-D3(BJ)": 1.36, "optB88-vdW": 1.27, "rev-vdW-DF2": 1.25, "ωB97M-V": 1.21}, "agreement": "The slab's 5 methods with dispersion span 0.15 eV, or 12% of r²SCAN+rVV10's value."}, {"quantity": "reaction energy with all the products on the surface, from the layer and the gas apart", "eV": {"r²SCAN+rVV10": -0.53, "HSE06-D3(BJ)": -0.7, "optB88-vdW": -0.67, "rev-vdW-DF2": -0.46, "ωB97M-V": -0.63}, "agreement": "The slab's 5 methods with dispersion agree on the sign, and span 0.24 eV, or 45% of r²SCAN+rVV10's value."}, {"quantity": "reaction energy with its last product in the gas, from the layer and the gas apart", "eV": {"r²SCAN+rVV10": 0.24, "HSE06-D3(BJ)": 0.02, "optB88-vdW": 0.26, "rev-vdW-DF2": 0.06, "ωB97M-V": 0.26}, "agreement": "The slab's 5 methods with dispersion agree on the sign, and span 0.24 eV, or 100% of r²SCAN+rVV10's value."}], "states": [{"state": "the reaction's top", "energy_eV": 0.66, "lengths_Å": {"Si104–Cl143": 2.45, "Hf142–O102": 1.97, "Si104–O102": 2.3, "Hf142–Cl143": 2.54}, "height_of_its_Hf_above_the_undisturbed_layer's_highest_heavy_atom_Å": -0.8, "bonded_neighbours_Å": {"O102": "Hf142 1.97, Hf55 2.20", "Si104": "C109 1.85, C105 1.87, C118 1.89, Cl143 2.45", "Hf142": "O102 1.97, Cl145 2.33, Cl144 2.37, Cl146 2.41, Cl143 2.54", "Cl143": "Si104 2.45, Hf142 2.54"}, "bader_charges_e": {"O102": -1.34, "Si104": 2.83, "Hf142": 2.48, "Cl143": -0.7}, "gap_eV": {"r²SCAN+rVV10": 3.77, "HSE06-D3(BJ)": 4.8}, "dipole_e_Å": -0.18}, {"state": "the products on the surface", "energy_eV": -0.53, "lengths_Å": {"Si104–Cl143": 2.16, "Hf142–O102": 1.88, "Si104–O102": 4.08, "Hf142–Cl143": 2.81}, "height_of_its_Hf_above_the_undisturbed_layer's_highest_heavy_atom_Å": -0.7, "bonded_neighbours_Å": {"O102": "Hf142 1.88, Hf55 2.09", "Si104": "C109 1.85, C105 1.85, C118 1.86, Cl143 2.16", "Hf142": "O102 1.88, Cl144 2.34, Cl145 2.37, Cl146 2.39, Cl143 2.81", "Cl143": "Si104 2.16, Hf142 2.81"}, "bader_charges_e": {"O102": -1.26, "Si104": 2.92, "Hf142": 2.47, "Cl143": -0.78}, "gap_eV": {"r²SCAN+rVV10": 3.82, "HSE06-D3(BJ)": 4.9}, "dipole_e_Å": 0.12}, {"state": "the surface without what leaves", "energy_eV": 0.24, "lengths_Å": {"Hf142–O102": 1.85}, "height_of_its_Hf_above_the_undisturbed_layer's_highest_heavy_atom_Å": -1.0, "bonded_neighbours_Å": {"O102": "Hf142 1.85, Hf55 2.08", "Hf142": "O102 1.85, Cl145 2.33, Cl146 2.34, Cl144 2.35"}, "bader_charges_e": {"O102": -1.25, "Hf142": 2.44}, "gap_eV": {"r²SCAN+rVV10": 4.28, "HSE06-D3(BJ)": 5.33}, "dipole_e_Å": -0.05}]}], "rates": {"celsius": [150, 250, 350], "gas_pressure_Pa": 10, "log10_collisions_with_a_site_per_second": [4.2, 4.1, 4.1], "the_whole_molecule": {"vibrations": "estimated", "entropy_of_adsorption_J_per_mol_K_at_250_C_and_1_bar": -164, "desorption": {"log10_prefactor_per_second_at_250_C": 16.5, "arrhenius_activation_energy_eV_at_250_C": {"r²SCAN+rVV10": 0.49, "rev-vdW-DF2": 0.41, "optB88-vdW": 0.67, "HSE06-D3(BJ)": 0.68, "ωB97M-V": 0.58}, "log10_rate_constant_per_second": {"r²SCAN+rVV10": [10.6, 11.8, 12.5], "rev-vdW-DF2": [11.6, 12.5, "at once"], "optB88-vdW": [8.5, 10.0, 11.0], "HSE06-D3(BJ)": [8.3, 9.9, 10.9], "ωB97M-V": [9.6, 10.9, 11.8], "spread": [3.3, 2.6, null]}}, "log10_share_of_sites_taken_if_it_did_not_react": {"r²SCAN+rVV10": [-6.5, -7.7, -8.4], "rev-vdW-DF2": [-7.4, -8.4, -9.1], "optB88-vdW": [-4.3, -5.9, -7.0], "HSE06-D3(BJ)": [-4.1, -5.8, -6.9], "ωB97M-V": [-5.4, -6.8, -7.7], "spread": [3.3, 2.6, 2.2]}}, "reactions": [{"equation": "O–H* + HfCl₄ → O–HfCl₃* + HCl"}, {"equation": "HfCl₄ → HfCl₃* + Cl*"}, {"equation": "O–[C₅H₁₀F₃Si]* + HfCl₄ → O–HfCl₃* + [C₅H₁₀F₃Si]Cl, where the inhibitor's group is in square brackets", "vibrations": "estimated", "over_its_transition_state_from_the_bound_molecule": {"log10_prefactor_per_second_at_250_C": 11.1, "log10_rate_constant_per_second": {"r²SCAN+rVV10": [-3.2, -0.5, 1.4], "rev-vdW-DF2": [-3.1, -0.4, 1.5], "optB88-vdW": [-3.3, -0.5, 1.3], "HSE06-D3(BJ)": [-4.3, -1.4, 0.6], "ωB97M-V": [-2.6, 0.0, 1.8], "spread": [1.7, 1.4, 1.2]}}, "log10_rate_per_site_per_second_if_it_were_the_only_reaction": {"r²SCAN+rVV10": [-9.7, -8.1, -7.1], "rev-vdW-DF2": [-10.5, -8.8, -7.6], "optB88-vdW": [-7.6, -6.4, -5.6], "HSE06-D3(BJ)": [-8.5, -7.2, -6.2], "ωB97M-V": [-8.0, -6.8, -5.9], "spread": [2.9, 2.4, 2.0]}}]}}, "on_the_layer_with_one_molecule_missing": {"the_layer_alone": {"room_above_the_roomiest_site_Å": 5.5, "gap_eV": {"r²SCAN+rVV10": 4.29, "HSE06-D3(BJ)": 5.36}, "band_edges_from_the_vacuum_eV": {"r²SCAN+rVV10": {"highest_filled": -5.6, "lowest_empty": -1.31}, "HSE06-D3(BJ)": {"highest_filled": -6.3, "lowest_empty": -0.94}}, "dipole_e_Å": 0.51}, "binding": {"value": {"quantity": "adsorption energy of the whole precursor, which is negative where it binds", "eV": {"r²SCAN+rVV10": -2.17, "HSE06-D3(BJ)": -2.46, "optB88-vdW": -2.08, "rev-vdW-DF2": -1.78, "ωB97M-V": -2.3}, "agreement": "The slab's 5 methods with dispersion agree on the sign, and span 0.68 eV, or 31% of r²SCAN+rVV10's value."}, "held_by": "bonding of its Hf to the face's O and hydrogen bonding of its Cl to the face's H", "shortest_distances_Å": {"its Cl to the face's H": 2.17, "its Hf to the face's O": 1.96}, "height_of_its_Hf_above_the_undisturbed_layer's_highest_heavy_atom_Å": -3.2, "bader_charge_of_the_bound_molecule_e": -0.2}, "reactions": [{"sort": "exchange of its Cl with the face's O–H", "equation": "O–H* + HfCl₄ → O–HfCl₃* + HCl", "outcome": "DFT converged a saddle. On the way in between the inhibitors, the potential found no hump that lay above both its own top of the reaction and a level 1.1 eV under the gas.", "doubts": ["Some of these results are doubtful; see the notes after them."], "values": [{"quantity": "energy of the saddle, from the layer and the gas apart", "eV": {"r²SCAN+rVV10": -1.28, "HSE06-D3(BJ)": -1.46, "optB88-vdW": -1.14, "rev-vdW-DF2": -0.89, "ωB97M-V": -1.32}, "agreement": "The slab's 5 methods with dispersion agree on the sign, and span 0.57 eV, or 45% of r²SCAN+rVV10's value."}, {"quantity": "barrier, from the bound precursor to the saddle", "eV": {"r²SCAN+rVV10": 0.89, "HSE06-D3(BJ)": 1.01, "optB88-vdW": 0.94, "rev-vdW-DF2": 0.89, "ωB97M-V": 0.98}, "agreement": "The slab's 5 methods with dispersion span 0.12 eV, or 13% of r²SCAN+rVV10's value."}, {"quantity": "that top less the same reaction's on the clean face, each from its own reactants apart, in its own cell and at its own best site, which needn't be the same one", "eV": {"r²SCAN+rVV10": 0.37, "HSE06-D3(BJ)": 0.31, "optB88-vdW": 0.35, "rev-vdW-DF2": 0.43, "ωB97M-V": 0.29}, "agreement": "The slab's 5 methods with dispersion agree on the sign, and span 0.14 eV, or 38% of r²SCAN+rVV10's value."}, {"quantity": "reaction energy with all the products on the surface, from the layer and the gas apart", "eV": {"r²SCAN+rVV10": -1.5, "HSE06-D3(BJ)": -1.71, "optB88-vdW": -1.44, "rev-vdW-DF2": -1.12, "ωB97M-V": -1.71}, "agreement": "The slab's 5 methods with dispersion agree on the sign, and span 0.59 eV, or 39% of r²SCAN+rVV10's value."}, {"quantity": "reaction energy with its last product in the gas, from the layer and the gas apart", "eV": {"r²SCAN+rVV10": -1.06, "HSE06-D3(BJ)": -1.22, "optB88-vdW": -0.95, "rev-vdW-DF2": -0.72, "ωB97M-V": -1.27}, "agreement": "The slab's 5 methods with dispersion agree on the sign, and span 0.55 eV, or 52% of r²SCAN+rVV10's value."}], "states": [{"state": "the reaction's top", "energy_eV": -1.28, "lengths_Å": {"H96–Cl127": 1.63, "Hf124–O77": 2.0, "O82–H96": 1.15, "H104–O82": 0.97, "Hf124–Cl127": 3.93, "O77–H104": 4.16}, "height_of_its_Hf_above_the_undisturbed_layer's_highest_heavy_atom_Å": -3.5, "bonded_neighbours_Å": {"O77": "Hf124 2.00, Hf73 2.09, Hf74 2.24", "O82": "H104 0.97, H96 1.15, Hf74 2.38, Hf64 2.40", "H96": "O82 1.15, Cl127 1.63", "H104": "O82 0.97", "Hf124": "O77 2.00, O100 2.11, Cl126 2.31, Cl125 2.37, Cl128 2.47", "Cl127": "H96 1.63"}, "bader_charges_e": {"O77": -1.35, "O82": -1.27, "H96": 0.57, "H104": 0.62, "Hf124": 2.54, "Cl127": -0.69}, "gap_eV": {"r²SCAN+rVV10": 4.15, "HSE06-D3(BJ)": 5.16}, "dipole_e_Å": -0.12}, {"state": "the products on the surface", "energy_eV": -1.5, "lengths_Å": {"H96–Cl127": 1.3, "Hf124–O77": 1.97, "O82–H96": 5.56, "H104–O82": 0.96, "Hf124–Cl127": 5.04, "O77–H104": 3.78}, "height_of_its_Hf_above_the_undisturbed_layer's_highest_heavy_atom_Å": -3.6, "bonded_neighbours_Å": {"O77": "Hf124 1.97, Hf73 2.09, Hf74 2.26", "O82": "H104 0.96, Hf74 2.19, Hf64 2.21", "H96": "Cl127 1.30", "H104": "O82 0.96", "Hf124": "O77 1.97, O100 2.10, Cl126 2.34, Cl125 2.41, Cl128 2.42", "Cl127": "H96 1.30"}, "bader_charges_e": {"O77": -1.34, "O82": -1.3, "H96": 0.34, "H104": 0.59, "Hf124": 2.54, "Cl127": -0.37}, "gap_eV": {"r²SCAN+rVV10": 3.96, "HSE06-D3(BJ)": 5.03}, "dipole_e_Å": 0.19}, {"state": "the surface without what leaves", "energy_eV": -1.06, "lengths_Å": {"Hf124–O77": 1.98, "H104–O82": 0.96, "O77–H104": 3.8}, "height_of_its_Hf_above_the_undisturbed_layer's_highest_heavy_atom_Å": -3.6, "bonded_neighbours_Å": {"O77": "Hf124 1.98, Hf73 2.09, Hf74 2.24", "O82": "H104 0.96, Hf74 2.19, Hf64 2.21", "H104": "O82 0.96", "Hf124": "O77 1.98, O100 2.10, Cl126 2.34, Cl125 2.38, Cl128 2.44"}, "bader_charges_e": {"O77": -1.34, "O82": -1.3, "H104": 0.59, "Hf124": 2.54}, "gap_eV": {"r²SCAN+rVV10": 4.03, "HSE06-D3(BJ)": 5.1}, "dipole_e_Å": 0.27}], "positions_Å": {"the reaction's top": "Hf64 2.23 10.02 14.70; Hf71 7.44 6.60 15.39; Hf73 7.63 11.02 15.17; Hf74 4.68 12.20 16.02; O77 6.26 10.79 16.74; O82 2.92 10.82 16.85; H96 2.94 10.01 17.67; O100 7.17 7.08 17.48; H104 2.16 11.37 17.10; Hf124 6.61 9.09 17.74; Cl125 8.93 9.52 17.98; Cl126 5.99 9.65 19.90; Cl127 2.84 8.90 18.86; Cl128 4.98 8.22 16.10"}, "notes_on_the_results": {"doubts": ["Its saddle wasn't followed down to the reactants and the products."]}}, {"sort": "scission of its Hf–Cl bond", "equation": "HfCl₄ → HfCl₃* + Cl*", "outcome": "DFT converged a saddle, which in the learned potential leads from the whole precursor to the products. On the way in between the inhibitors, the potential found no hump that lay above both its own top of the reaction and a level 1.1 eV under the gas.", "doubts": ["Some of these results are doubtful; see the notes after them."], "values": [{"quantity": "energy of the saddle, from the layer and the gas apart", "eV": {"r²SCAN+rVV10": -1.95, "HSE06-D3(BJ)": -2.14, "optB88-vdW": -1.82, "rev-vdW-DF2": -1.54, "ωB97M-V": -2.16}, "agreement": "The slab's 5 methods with dispersion agree on the sign, and span 0.62 eV, or 32% of r²SCAN+rVV10's value."}, {"quantity": "barrier, from the bound precursor to the saddle", "eV": {"r²SCAN+rVV10": 0.22, "HSE06-D3(BJ)": 0.32, "optB88-vdW": 0.26, "rev-vdW-DF2": 0.24, "ωB97M-V": 0.14}, "agreement": "The slab's 5 methods with dispersion span 0.18 eV, or 82% of r²SCAN+rVV10's value."}, {"quantity": "that top less the same reaction's on the clean face, each from its own reactants apart, in its own cell and at its own best site, which needn't be the same one", "eV": {"r²SCAN+rVV10": 0.32, "HSE06-D3(BJ)": 0.23, "optB88-vdW": 0.18, "rev-vdW-DF2": 0.22, "ωB97M-V": 0.38}, "agreement": "The slab's 5 methods with dispersion agree on the sign, and span 0.20 eV, or 62% of r²SCAN+rVV10's value."}, {"quantity": "reaction energy with all the products on the surface, from the layer and the gas apart", "eV": {"r²SCAN+rVV10": -2.23, "HSE06-D3(BJ)": -2.42, "optB88-vdW": -2.11, "rev-vdW-DF2": -1.81, "ωB97M-V": -2.44}, "agreement": "The slab's 5 methods with dispersion agree on the sign, and span 0.63 eV, or 28% of r²SCAN+rVV10's value."}], "states": [{"state": "the reaction's top", "energy_eV": -1.95, "lengths_Å": {"Hf124–O76": 2.76, "Cl126–Hf73": 3.29, "Hf124–Cl126": 2.62, "O76–Hf73": 2.1}, "height_of_its_Hf_above_the_undisturbed_layer's_highest_heavy_atom_Å": -4.1, "other_changes_among_the_surface's_own_bonds": "Hf71–F117 formed, and O51–Hf55 parted", "bonded_neighbours_Å": {"Hf73": "O59 1.98, O63 2.06, O77 2.10, O76 2.10, O66 2.23, O67 2.28", "O76": "Hf69 2.04, Hf60 2.07, Hf73 2.10", "Hf124": "O75 2.18, O83 2.24, O82 2.40, Cl128 2.46, Cl125 2.46, Cl126 2.62, Cl127 2.65", "Cl126": "Hf124 2.62"}, "bader_charges_e": {"Hf73": 2.71, "O76": -1.35, "Hf124": 2.59, "Cl126": -0.72}, "gap_eV": {"r²SCAN+rVV10": 4.13, "HSE06-D3(BJ)": 5.12}, "dipole_e_Å": -0.16}, {"state": "the products on the surface", "energy_eV": -2.23, "lengths_Å": {"Hf124–O76": 2.32, "Cl126–Hf73": 2.47, "Hf124–Cl126": 3.92, "O76–Hf73": 2.24}, "height_of_its_Hf_above_the_undisturbed_layer's_highest_heavy_atom_Å": -4.2, "other_changes_among_the_surface's_own_bonds": "Hf71–F117 formed, and O51–Hf55 parted", "bonded_neighbours_Å": {"Hf73": "O63 2.06, O59 2.09, O77 2.12, O76 2.24, O67 2.28, O66 2.28, Cl126 2.47", "O76": "Hf60 2.13, Hf69 2.16, Hf73 2.24, Hf124 2.32", "Hf124": "O83 2.13, O75 2.25, O76 2.32, O82 2.39, Cl128 2.42, Cl125 2.46, Cl127 2.55", "Cl126": "Hf73 2.47"}, "bader_charges_e": {"Hf73": 2.7, "O76": -1.38, "Hf124": 2.61, "Cl126": -0.71}, "gap_eV": {"r²SCAN+rVV10": 4.09, "HSE06-D3(BJ)": 5.06}, "dipole_e_Å": -0.1}], "notes_on_the_results": {"doubts": ["Its saddle is so flat that the precursor's and the reacting atoms' vibrations show no unstable mode, so it may be only a shoulder."]}}, {"sort": "an attack across the Si–O bond that anchors the inhibitor", "equation": "O–[C₅H₁₀F₃Si]* + HfCl₄ → O–HfCl₃* + [C₅H₁₀F₃Si]Cl", "outcome": "DFT converged a saddle, which in the learned potential leads from the whole precursor to the products. On the way in between the inhibitors, the potential found no hump that lay above both its own top of the reaction and a level 1.1 eV under the gas.", "values": [{"quantity": "energy of the saddle, from the layer and the gas apart", "eV": {"r²SCAN+rVV10": -0.2, "HSE06-D3(BJ)": -0.38, "optB88-vdW": -0.18, "rev-vdW-DF2": 0.01, "ωB97M-V": -0.3}, "agreement": "The slab's 5 methods with dispersion lie on both sides of zero, and span 0.39 eV, or 195% of r²SCAN+rVV10's value."}, {"quantity": "barrier, from the bound precursor to the saddle", "eV": {"r²SCAN+rVV10": 1.97, "HSE06-D3(BJ)": 2.08, "optB88-vdW": 1.91, "rev-vdW-DF2": 1.79, "ωB97M-V": 2.0}, "agreement": "The slab's 5 methods with dispersion span 0.29 eV, or 15% of r²SCAN+rVV10's value."}, {"quantity": "reaction energy with all the products on the surface, from the layer and the gas apart", "eV": {"r²SCAN+rVV10": -0.76, "HSE06-D3(BJ)": -1.02, "optB88-vdW": -0.73, "rev-vdW-DF2": -0.64, "ωB97M-V": -0.81}, "agreement": "The slab's 5 methods with dispersion agree on the sign, and span 0.38 eV, or 50% of r²SCAN+rVV10's value."}, {"quantity": "reaction energy with its last product in the gas, from the layer and the gas apart", "eV": {"r²SCAN+rVV10": -0.12, "HSE06-D3(BJ)": -0.29, "optB88-vdW": 0.02, "rev-vdW-DF2": -0.1, "ωB97M-V": -0.11}, "agreement": "The slab's 5 methods with dispersion lie on both sides of zero, and span 0.31 eV, or 258% of r²SCAN+rVV10's value."}], "states": [{"state": "the reaction's top", "energy_eV": -0.2, "lengths_Å": {"Si105–Cl125": 2.32, "Hf124–O103": 2.06, "Si105–O103": 2.22, "Hf124–Cl125": 2.56}, "height_of_its_Hf_above_the_undisturbed_layer's_highest_heavy_atom_Å": -2.4, "other_changes_among_the_surface's_own_bonds": "Hf55–O94 parted", "bonded_neighbours_Å": {"O103": "Hf55 2.01, Hf124 2.06, Si105 2.22", "Si105": "C106 1.86, C110 1.89, C119 1.91, O103 2.22, Cl125 2.32", "Hf124": "O94 2.02, O103 2.06, Cl127 2.42, Cl128 2.42, Cl126 2.49, Cl125 2.56", "Cl125": "Si105 2.32, Hf124 2.56"}, "bader_charges_e": {"O103": -1.36, "Si105": 2.89, "Hf124": 2.59, "Cl125": -0.72}, "gap_eV": {"r²SCAN+rVV10": 4.12, "HSE06-D3(BJ)": 5.22}, "dipole_e_Å": -0.02}, {"state": "the products on the surface", "energy_eV": -0.76, "lengths_Å": {"Si105–Cl125": 2.14, "Hf124–O103": 1.96, "Si105–O103": 3.48, "Hf124–Cl125": 2.77}, "height_of_its_Hf_above_the_undisturbed_layer's_highest_heavy_atom_Å": -2.4, "other_changes_among_the_surface's_own_bonds": "Hf55–O94 parted", "bonded_neighbours_Å": {"O103": "Hf55 1.95, Hf124 1.96", "Si105": "C106 1.85, C110 1.86, C119 1.87, Cl125 2.14", "Hf124": "O103 1.96, O94 2.01, Cl128 2.41, Cl127 2.47, Cl126 2.50, Cl125 2.77", "Cl125": "Si105 2.14, Hf124 2.77"}, "bader_charges_e": {"O103": -1.29, "Si105": 2.93, "Hf124": 2.59, "Cl125": -0.78}, "gap_eV": {"r²SCAN+rVV10": 4.18, "HSE06-D3(BJ)": 5.29}, "dipole_e_Å": 0.32}, {"state": "the surface without what leaves", "energy_eV": -0.12, "lengths_Å": {"Hf124–O103": 1.89}, "height_of_its_Hf_above_the_undisturbed_layer's_highest_heavy_atom_Å": -2.3, "other_changes_among_the_surface's_own_bonds": "Hf55–O94 parted", "bonded_neighbours_Å": {"O103": "Hf124 1.89, Hf55 1.98", "Hf124": "O103 1.89, O94 2.12, Cl127 2.36, Cl128 2.39, Cl126 2.46"}, "bader_charges_e": {"O103": -1.26, "Hf124": 2.53}, "gap_eV": {"r²SCAN+rVV10": 4.36, "HSE06-D3(BJ)": 5.46}, "dipole_e_Å": -0.48}]}], "rates": {"celsius": [150, 250, 350], "gas_pressure_Pa": 10, "log10_collisions_with_a_site_per_second": [4.2, 4.1, 4.1], "the_whole_molecule": {"vibrations": "estimated", "entropy_of_adsorption_J_per_mol_K_at_250_C_and_1_bar": -223, "desorption": {"log10_prefactor_per_second_at_250_C": 19.5, "arrhenius_activation_energy_eV_at_250_C": {"r²SCAN+rVV10": 2.18, "rev-vdW-DF2": 1.79, "optB88-vdW": 2.09, "HSE06-D3(BJ)": 2.47, "ωB97M-V": 2.31}, "log10_rate_constant_per_second": {"r²SCAN+rVV10": [-6.4, -1.4, 1.9], "rev-vdW-DF2": [-1.8, 2.3, 5.1], "optB88-vdW": [-5.4, -0.6, 2.6], "HSE06-D3(BJ)": [-9.9, -4.3, -0.5], "ωB97M-V": [-8.0, -2.7, 0.9], "spread": [8.1, 6.6, 5.6]}}, "log10_share_of_sites_taken_if_it_did_not_react": {"r²SCAN+rVV10": [0.0, 0.0, 0.0], "rev-vdW-DF2": [0.0, 0.0, -1.0], "optB88-vdW": [0.0, 0.0, 0.0], "HSE06-D3(BJ)": [0.0, 0.0, 0.0], "ωB97M-V": [0.0, 0.0, 0.0], "spread": [0.0, 0.0, 1.0]}}, "reactions": [{"equation": "O–H* + HfCl₄ → O–HfCl₃* + HCl", "vibrations": "calculated and from the clean face and estimated", "over_its_transition_state_from_the_bound_molecule": {"log10_prefactor_per_second_at_250_C": 13.1, "arrhenius_activation_energy_eV_at_250_C": {"r²SCAN+rVV10": 0.88, "rev-vdW-DF2": 0.89, "optB88-vdW": 0.93, "HSE06-D3(BJ)": 1.0, "ωB97M-V": 0.97}, "log10_rate_constant_per_second": {"r²SCAN+rVV10": [2.6, 4.6, 6.0], "rev-vdW-DF2": [2.6, 4.6, 6.0], "optB88-vdW": [2.0, 4.1, 5.6], "HSE06-D3(BJ)": [1.2, 3.5, 5.0], "ωB97M-V": [1.5, 3.7, 5.2], "spread": [1.4, 1.1, 1.0]}}, "log10_reverse_rate_constant_per_second": {"r²SCAN+rVV10": [8.2, 8.6, 8.8], "rev-vdW-DF2": [8.1, 8.5, 8.8], "optB88-vdW": [7.4, 7.9, 8.3], "HSE06-D3(BJ)": [7.9, 8.3, 8.6], "ωB97M-V": [6.2, 6.9, 7.5], "spread": [2.0, 1.7, 1.3]}, "desorption_of_its_by_product": {"log10_prefactor_per_second_at_250_C": 14.7, "arrhenius_activation_energy_eV_at_250_C": {"r²SCAN+rVV10": 0.37, "rev-vdW-DF2": 0.32, "optB88-vdW": 0.41, "HSE06-D3(BJ)": 0.41, "ωB97M-V": 0.36}, "log10_rate_constant_per_second": {"r²SCAN+rVV10": [10.3, 11.2, 11.7], "rev-vdW-DF2": [10.8, 11.6, 12.1], "optB88-vdW": [9.8, 10.7, 11.4], "HSE06-D3(BJ)": [9.8, 10.8, 11.4], "ωB97M-V": [10.3, 11.2, 11.7], "spread": [1.0, 0.9, 0.7]}}, "log10_chance_that_a_colliding_molecule_reacts_before_it_leaves": {"r²SCAN+rVV10": [0.0, 0.0, 0.0], "rev-vdW-DF2": [0.0, 0.0, -0.1], "optB88-vdW": [0.0, 0.0, 0.0], "HSE06-D3(BJ)": [0.0, 0.0, 0.0], "ωB97M-V": [0.0, 0.0, 0.0], "spread": [0.0, 0.0, 0.1]}, "log10_rate_per_site_per_second_if_it_were_the_only_reaction": {"r²SCAN+rVV10": [2.6, 4.0, 4.1], "rev-vdW-DF2": [2.6, 4.0, 4.0], "optB88-vdW": [2.0, 3.8, 4.1], "HSE06-D3(BJ)": [1.2, 3.4, 4.0], "ωB97M-V": [1.5, 3.6, 4.0], "spread": [1.4, 0.6, 0.1]}}, {"equation": "HfCl₄ → HfCl₃* + Cl*", "note": "By r²SCAN+rVV10 at 150 °C its product mostly falls back, so its rate rests on the assumed further step, and would be higher if that is quicker.", "vibrations": "from the clean face and estimated", "over_its_transition_state_from_the_bound_molecule": {"log10_prefactor_per_second_at_250_C": 14.0, "log10_rate_constant_per_second": {"r²SCAN+rVV10": [9.5, 10.4, 11.0], "rev-vdW-DF2": [9.3, 10.2, 10.8], "optB88-vdW": [9.0, 10.0, 10.6], "HSE06-D3(BJ)": [8.3, 9.4, 10.2], "ωB97M-V": [10.5, 11.2, 11.7], "spread": [2.2, 1.8, 1.5]}}, "log10_rate_per_site_per_second_if_it_were_the_only_reaction": {"r²SCAN+rVV10": [1.2, 1.4, 1.5], "rev-vdW-DF2": [0.8, 1.0, 0.2], "optB88-vdW": [0.7, 1.0, 1.2], "HSE06-D3(BJ)": [-0.1, 0.3, 0.6], "ωB97M-V": [2.1, 2.1, 2.1], "spread": [2.2, 1.8, 1.9]}}, {"equation": "O–[C₅H₁₀F₃Si]* + HfCl₄ → O–HfCl₃* + [C₅H₁₀F₃Si]Cl, where the inhibitor's group is in square brackets", "vibrations": "estimated", "over_its_transition_state_from_the_bound_molecule": {"log10_prefactor_per_second_at_250_C": 13.1, "log10_rate_constant_per_second": {"r²SCAN+rVV10": [-10.9, -6.3, -3.2], "rev-vdW-DF2": [-8.8, -4.6, -1.7], "optB88-vdW": [-10.1, -5.7, -2.7], "HSE06-D3(BJ)": [-12.2, -7.4, -4.1], "ωB97M-V": [-11.3, -6.6, -3.5], "spread": [3.4, 2.8, 2.4]}}, "log10_rate_per_site_per_second_if_it_were_the_only_reaction": {"r²SCAN+rVV10": [-10.9, -6.3, -3.2], "rev-vdW-DF2": [-8.8, -4.6, -2.8], "optB88-vdW": [-10.1, -5.7, -2.7], "HSE06-D3(BJ)": [-12.2, -7.4, -4.1], "ωB97M-V": [-11.3, -6.6, -3.5], "spread": [3.4, 2.8, 1.4]}}]}}, "run_times": ["annealing of the layer with the learned potential PET-MAD and D3(BJ), 2 runs (123 to 141 atoms): 248 to 320 s each on 16 vCPUs (Intel Xeon).", "search for the precursor's poses on the layer with the learned potential PET-MAD and D3(BJ), 2 runs (128 to 146 atoms): 550 to 686 s each on 16 vCPUs (Intel Xeon).", "search for the precursor's reaction in the layer with the learned potential PET-MAD and D3(BJ), 6 runs (128 to 146 atoms): 1,835 to 3,780 s each on 16 vCPUs (Intel Xeon).", "r²SCAN+rVV10 relaxation of a molecule in the DFT code, with the learned potential PET-MAD choosing the steps, 4 runs (2 to 20 atoms): 24 to 67 s each on 8 vCPUs (AMD EPYC).", "r²SCAN+rVV10 single point of a molecule in the DFT code, with a search for lower electronic states, 4 runs (2 to 20 atoms): 28 to 74 s each on 8 vCPUs (AMD EPYC).", "r²SCAN+rVV10 relaxation, with the learned potential PET-MAD choosing the steps, 19 runs (108 to 146 atoms): 37 to 276 s each on 16 vCPUs (AMD EPYC, Intel Xeon).", "anneals by molecular dynamics, and relaxations with a learned potential, and not DFT, 10 runs (128 to 146 atoms): 71 to 181 s each on one shared H100.", "r²SCAN+rVV10 single point, with a search for lower electronic states, 22 runs (108 to 146 atoms): 121 to 576 s each on 16 vCPUs (AMD EPYC, Intel Xeon).", "r²SCAN+rVV10 search for a saddle in the DFT code, with the learned potential PET-MAD choosing the steps, 9 runs (128 to 146 atoms): 114 to 606 s each on 16 vCPUs (AMD EPYC, Intel Xeon).", "r²SCAN+rVV10 held relaxation, with the learned potential PET-MAD choosing the steps, 2 runs (146 atoms): 81 to 196 s each on 16 vCPUs (AMD EPYC, Intel Xeon).", "rev-vdW-DF2 single point, with a search for lower electronic states, 2 runs (123 to 141 atoms): 62 to 89 s each on 16 vCPUs (AMD EPYC).", "optB88-vdW single point, with a search for lower electronic states, 2 runs (123 to 141 atoms): 121 to 144 s each on 16 vCPUs (Intel Xeon).", "HSE06-D3(BJ) single point, with a search for lower electronic states, 2 runs (123 to 141 atoms): 449 to 937 s each on 16 vCPUs (AMD EPYC).", "ωB97M-V single point, with a search for lower electronic states, 2 runs (123 to 141 atoms): 1,967 to 2,657 s each on 16 vCPUs (AMD EPYC).", "rev-vdW-DF2 single point of a molecule in the DFT code, with a search for lower electronic states, 4 runs (2 to 20 atoms): 21 to 79 s each on 8 vCPUs (Intel Xeon).", "optB88-vdW single point of a molecule in the DFT code, with a search for lower electronic states, 4 runs (2 to 20 atoms): 24 to 81 s each on 8 vCPUs (AMD EPYC, Intel Xeon).", "HSE06-D3(BJ) single point of a molecule in the DFT code, with a search for lower electronic states, 2 runs (2 to 5 atoms): 23 to 54 s each on 8 vCPUs (AMD EPYC, Intel Xeon).", "ωB97M-V single point of a molecule in the DFT code, with a search for lower electronic states, 2 runs (2 to 5 atoms): 53 to 119 s each on 8 vCPUs (AMD EPYC, Intel Xeon).", "HSE06-D3(BJ) single point of a molecule in the DFT code, with a search for lower electronic states, 2 runs (20 atoms): 149 to 188 s each on 16 vCPUs (Intel Xeon).", "ωB97M-V single point of a molecule in the DFT code, with a search for lower electronic states, 2 runs (20 atoms): 72 to 436 s each on 16 vCPUs (AMD EPYC, Intel Xeon).", "rev-vdW-DF2 single points on 11 structures in the DFT code, with a search for lower electronic states (146 atoms): 1,069 s on 16 vCPUs (Intel Xeon).", "optB88-vdW single points on 11 structures in the DFT code, with a search for lower electronic states (146 atoms): 1,174 s on 16 vCPUs (Intel Xeon).", "HSE06-D3(BJ) single points on 11 structures in the DFT code, with a search for lower electronic states (146 atoms): 5,619 s on 16 vCPUs (AMD EPYC).", "ωB97M-V single points on 11 structures in the DFT code, with a search for lower electronic states (146 atoms): 16,562 s on 32 vCPUs (Intel Xeon).", "r²SCAN+rVV10 force constants by finite differences in the DFT code, 8 runs (123 to 146 atoms): 476 to 1,382 s each on 16 vCPUs (AMD EPYC, Intel Xeon).", "r²SCAN+rVV10 force constants by finite differences in the DFT code (5 atoms): 237 s on 8 vCPUs (Intel Xeon).", "rev-vdW-DF2 single points on 9 structures in the DFT code, with a search for lower electronic states (128 atoms): 729 s on 16 vCPUs (Intel Xeon).", "optB88-vdW single points on 9 structures in the DFT code, with a search for lower electronic states (128 atoms): 2,009 s on 16 vCPUs (Intel Xeon).", "HSE06-D3(BJ) single points on 9 structures in the DFT code, with a search for lower electronic states (128 atoms): 5,690 s on 16 vCPUs (AMD EPYC).", "ωB97M-V single points on 9 structures in the DFT code, with a search for lower electronic states (128 atoms): 24,559 s on 16 vCPUs (AMD EPYC)."]}